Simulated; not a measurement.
{"formula": "SrGeTeO6", "space_group": "P312", "property": "point defect", "of": {"defect": "Te on Ge's site"}, "method": {"name": "r²SCAN supercell at one k-point, searched from several starting structures in PBEsol, relaxed in VASP, given its energies by single points in our DFT code, corrected for its size, and set against HSE06's band edges", "program": "VASP 6.6.1 for the supercells' structures, with our DFT code for their energies, our DFT code for the band edges and the permittivity, and pydefect 0.10.1 for the correction", "known_error": "This sort of defect wasn't checked systematically, but donors' levels deeper than 0.1 eV were 0.4 eV from measured ones on average, and anion vacancies' 0.6 eV; formation energies were 0.5 eV off for Schottky and Frenkel pairs, nearly all in halides, and a like calculation of neutral oxygen vacancies was 0.8 eV off. All those tests but the oxygen vacancies' had VASP's energies for the supercells, and not our DFT code's. The cells weren't relaxed again in our DFT code, which would usually change the energies only slightly. A capture's relaxation and emission peak are more sensitive to that."}, "notes": ["Charges from +2 to 0 were calculated, in a supercell of 72 atoms whose images lie 10.2 Å apart. There, at one mean-value k-point, away from Γ, VASP relaxed ten defect structures with PBEsol, and then, with r²SCAN, the best at each charge that the defect held. A relaxation stops, often at its first step in the second functional, once it is predicted to gain under 4 meV more in the first or 8 meV in the second, and that gain is counted. One that runs out of steps may have up to 50 meV left. The size correction (after Kumagai and Oba) uses a static permittivity of 6.9 to 10.1 by axis.", "The remaining notes are on the crystal's structure and ground state.", "The gap in r²SCAN is typically 20 to 30% too narrow, by our tests."], "caution": "Some of these results are doubtful; see the notes after them.", "values": {"host_band_gap_eV": 5.13, "stable_charges": [2, 0], "further_charges_may_be_stable": true, "transition_levels": [{"charges": "+2/0", "above_valence_band_eV": 3.2, "below_conduction_band_eV": 1.93}], "formation_energy_with_fermi_level_at_valence_band_top_eV": {"+2": -4.67, "+1": -1.46, "0": 1.73}, "formation_energy_with_fermi_level_in_mid_gap_eV": 0.46, "growth_for_these_energies": {"favours_the_defect": "most", "chemical_potentials_from_elements_at_0_K_eV": {"Te": -1.12, "Ge": -3.78}, "in_equilibrium_with": ["solid SrTeO₄ from the Materials Project", "solid SrTe₃O₈ from the Materials Project"]}, "opposite_growth": {"chemical_potentials_from_elements_at_0_K_eV": {"Te": -1.84, "Ge": -3.29}, "in_equilibrium_with": ["O₂ gas at 1000 K and 1 bar", "solid SrGeO₃ from the Materials Project", "solid SrGe₄O₉ from the Materials Project"], "adds_to_formation_energy_eV": 1.22}, "capture_of_a_carrier": {"charge_before": 0, "captures": "hole", "zero_phonon_line_eV": 3.19, "relaxation_energy_eV": 1.31, "mean_phonon_energy_meV": 58, "huang_rhys_factor": null, "classical_barrier_to_nonradiative_capture_eV": 0.67, "emission_peak_if_radiative_eV": 1.88, "emission_width_at_300_K_eV": 0.72}}, "structure": {"cell": {"a": 5.079, "c": 5.442}, "sites": [["Sr", "1a", 0, 0, 0], ["Ge", "1d", "1/3", "2/3", 0.5], ["Te", "1f", "2/3", "1/3", 0.5], ["O", "6l", 0.004, 0.3823, 0.6977]], "relaxed_in": "r²SCAN", "starting_structure": "a measured one from the Crystallography Open Database"}, "ground_state": {"method": "r²SCAN", "program": "our DFT code", "energy_above_hull_meV_per_atom": 0, "magnetic_order": "none"}, "notes_on_the_results": {"notes": ["Aligned by the mean electrostatic potential, HSE06's valence-band top lies 0.84 eV below r²SCAN's, and its conduction-band bottom 0.33 eV above r²SCAN's, whose gap is 3.96 eV with the supercell's settings. These values leave out spin–orbit coupling, which hardly changes the ground state's gap. Unless it is said below, a deep level stays put while those edges move, so its depth changes by that edge's shift.", "The formation energies and levels are from single points in our DFT code with r²SCAN, at the same k-point, on the structures that VASP relaxed: the perfect cell's and the defect's at charges of +2, +1 and 0. The elements' energies are our DFT code's too, as the chemical potentials are. The structures, the spins, the orbitals that decide which states count and the relaxation that follows a capture are VASP's. So are r²SCAN's own gap and band edges above, and the energy by which the perfect crystal traps a carrier, which therefore compares only roughly with the energies here.", "The level (+2/0) takes more than one electron at once, but there the charge +1 lies 0.01 eV higher, so near that a negative U isn't shown.", "At a charge of +2, it has 6 O at 1.93 Å, where Ge had 6 O at 1.90 Å. At a charge of 0, it has 6 O at 2.05 to 2.22 Å, where Ge had 6 O at 1.90 Å.", "At a charge of 0 the defect can capture a hole from the valence-band top, which frees 3.19 eV. The atoms then move, and give 1.31 eV to phonons, so the emission peaks at 1.88 eV. Of that relaxation, 0.43 eV is the correction for the cell's size, mostly for the ions' polarisation beyond it. The motion and its forces are only those within the cell. By the forces that set off that motion, the phonons' mean energy is 58 meV, and so the Huang–Rhys factor is 23. That makes the band 0.65 eV wide at half its height in the cold, and 0.72 eV at 300 K. The two states' parabolas cross 0.67 eV up, which is the classical barrier to capture without light. Any error in HSE06's gap passes into these energies. This capture is at the level (+1/0), 3.19 eV above the valence-band top and 1.93 eV below the conduction-band bottom. That isn't among the levels above, since the state at a charge of +1 misses being stable by 0.01 eV where it comes nearest. In that state, with one unpaired electron and 93% of the atoms' spin on one Te and six O, it has 6 O at 2.03 Å, where Ge had 6 O at 1.90 Å. Stiff modes rule the phonons' mean energy, and far softer ones may rule the atoms' motion, so that Huang–Rhys factor can't be trusted. The hole is taken from its band's edge, though by this method it first traps itself in this crystal, by 0.89 eV, which would lower the zero-phonon line by as much. In our tests in GaN, this method's emission peaks were 0.15 to 0.9 eV too low.", "No run was made at a negative charge, since the search stops where PBEsol shows no level of the defect's own for more electrons, so such a state isn't ruled out.", "O₂ is taken as no richer than at 1000 K and 1 bar, and all else is at 0 K. With the Fermi level less than 2.34 eV above the valence-band top its energy is below zero, so it would form until it had pushed the Fermi level back.", "Only the nearest neighbours are listed, so longer bonds may be left out. HSE06 often makes so wide a gap too narrow, by a few tenths of an eV or, in the widest, by over 2 eV, so levels may lie further from one edge or both than is given, and one just inside the true gap may be missed. The edges' error also passes into the formation energies of charged states, and of those with a shallow or localised carrier."]}, "run_times": {"this_property": ["Our DFT code, r²SCAN single point, 5 runs: from 11 s (9 atoms, 81 k-points) to 1.8 min (72 atoms, 1 k-point, spin-polarised, charged cell) on 4 vCPUs, summing to 4.5 min.", "Our DFT code, HSE06 single point with band energies (9 atoms, 4×4×4 k-mesh, bands at 1 k-point): 19 s on 16 vCPUs (AMD EPYC).", "Our DFT code, r²SCAN single point with band energies (9 atoms, 6×6×6 k-mesh, bands at 4 k-points): 11 s on 4 vCPUs (AMD EPYC).", "Our DFT code, r²SCAN DFPT Γ-point phonons, permittivity and Born charges with their ground state (9 atoms, 81 k-points, further k-points of its own for the field's response): 14 s on 16 vCPUs (AMD EPYC).", "pydefect, finite-size charge corrections, 12 runs: 1 to 3 s each on 4 vCPUs, summing to 25 s.", "Its runs, timed or not, include those on the perfect crystal, and any on an element, but not those behind its hull of competing phases."]}}